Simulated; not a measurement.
{"material": "amorphous Si₇₉Al₂₁ oxynitride with 13% N", "nominal_atomic_percent": {"Al": 7.56, "N": 8.32, "O": 55.7, "Si": 28.42}, "how_its_cells_were_made": "The learned potential PET-MAD-S 1.6 cooled 6 melts of about 100 atoms (starting temperature 3900 to 4500 K) at 85 to 98 K/ps, with its pressure corrected to DFT's, to 45% of their starting temperature, and then to 300 K in a few ps. VASP, in r²SCAN+rVV10 without spin, then relaxed each glass's atoms and volume at 0 K. Springs kept the hot anions from pairing. So fast a quench leaves more disorder than a real glass has, and the composition may really crystallise or unmix.", "cell": "Number 3 of 6. One cell's values scatter about the glass's.", "atoms_in_the_cell": {"Al": 8, "N": 8, "O": 56, "Si": 28}, "structure": {"method": "A learned potential's quench, last relaxed in r²SCAN+rVV10 by our DFT code.", "cubic_cell_side_angstrom": 10.834, "positions_angstrom": {"Al": [[5.02, 9.85, 9.69], [1.23, 5.58, 1.61], [7.63, 10.75, 9.41], [2.33, 2.7, 8.32], [2.74, 8.53, 9.22], [5.56, 2.05, 9.14], [1.39, 8.44, 3.15], [9.04, 5.62, 2.17]], "N": [[10.69, 5.72, 2.8], [5.21, 2.27, 0.16], [1.63, 7.06, 4.44], [4.4, 6.35, 1.04], [0.53, 4.2, 5.17], [1.44, 0.67, 1.2], [2.18, 2.19, 6.52], [9.27, 3.35, 9.79]], "O": [[6.88, 2.98, 8.47], [1.8, 9.94, 9.63], [6.54, 7.03, 10.36], [1.94, 10.11, 3.45], [7.58, 5.65, 3.06], [6.08, 9.37, 6.49], [9.93, 10.3, 0.51], [4.16, 9.04, 8.22], [1.98, 7.01, 9.16], [3.8, 0.21, 10.7], [0.11, 7.86, 10.68], [10.66, 8.72, 2.4], [9.99, 10.19, 6.62], [7.96, 1.16, 10.54], [2.63, 4.36, 8.51], [4.17, 6.2, 3.85], [1.67, 1.75, 9.62], [5.96, 0.33, 8.86], [4.89, 2.02, 5.74], [8.64, 8.08, 0.81], [8.95, 5.42, 0.5], [3.32, 3.83, 4.76], [7.39, 6.05, 5.66], [3.93, 8.55, 10.59], [7.99, 8.49, 4.76], [6.04, 4.08, 4.67], [3.91, 8.25, 5.51], [0.64, 4.79, 0.17], [9.82, 2.05, 1.32], [0.13, 8.26, 8.06], [1.64, 1.95, 3.81], [4.06, 8.9, 2.35], [4.53, 6.13, 8.94], [3.99, 1.85, 8.23], [4.8, 4.34, 6.97], [8.86, 9.67, 8.95], [2.07, 7.48, 1.66], [8.68, 1.31, 7.83], [7.83, 0.23, 5.51], [10.27, 5.87, 9.02], [6.47, 8.33, 1.91], [9.23, 3.78, 7.14], [5.95, 9.94, 4.01], [3.68, 10.67, 6.35], [6.65, 9.48, 10.37], [5.75, 10.82, 1.6], [8.67, 3.93, 4.61], [7.51, 3.22, 1.29], [3.11, 6.14, 6.54], [2.59, 4.75, 2.25], [9.91, 6.57, 5.24], [8.6, 7.88, 7.14], [9.96, 1.84, 5.57], [5.95, 4.61, 10.53], [5.17, 4.11, 2.23], [3.68, 1.2, 2.38]], "Si": [[9.6, 9.02, 7.7], [9.14, 0.7, 6.36], [8.51, 7.22, 5.68], [7.01, 9.7, 5.19], [8.56, 2.49, 0.29], [7.1, 8.2, 0.44], [0.38, 7.16, 9.22], [3.61, 7.82, 1.21], [10.11, 8.7, 0.92], [4.63, 1.03, 1.09], [4.47, 9.29, 6.59], [5.96, 3.58, 0.92], [5.26, 6.05, 10.39], [3.68, 1.4, 6.64], [4.07, 5.3, 2.43], [10.65, 0.75, 1.05], [10.03, 4.85, 10.28], [9.84, 3.48, 5.64], [1.87, 3.05, 5.05], [3.72, 5.28, 7.78], [8.47, 2.93, 8.3], [5.56, 9.5, 2.53], [7.39, 4.93, 4.49], [0.34, 5.88, 4.42], [4.77, 3.63, 5.52], [3.19, 6.84, 5.06], [2.14, 0.44, 10.42], [2.18, 0.74, 2.85]]}}, "density": {"method": "The volume that VASP's r²SCAN+rVV10 gave after the learned potential's quench.", "known_error": "It was 4% from the measured density (root mean square) in 45 oxide glasses and dense films.", "g_per_cm3": 2.62}, "thermal_conductivity": {"method": "Calculated by the harmonic theory of Allen and Feldman, in r²SCAN+rVV10 without spin, by our plane-wave PAW DFT code. That relaxed the cell's atoms again at its volume, to 0.003 eV/Å, and found its force constants by perturbation theory, at 500 eV and Γ. They were interpolated to 4×4×4 wavevectors, with the long-ranged forces of the Born charges. A mode's diffusivity sums its couplings to the others by the heat flux, and we gave that sum's delta function a Gaussian's standard deviation of 1.6 meV, which is four spacings of the lower half of the modes. The modes have Bose–Einstein statistics, and the structure is frozen at every temperature. Anharmonicity, the long free paths of sound waves, any electrons' heat and a film's interfaces are left out.", "known_error": "It usually reads low, and it failed its check on films. For about 55 bulk oxide glasses at room temperature, it gave a median 0.8 of the measured value, and 0.65 to 1.1 for eight in ten. About a quarter of those were measured as diffusivities, which we multiplied by our own heat capacities. For 19 oxide and nitride films the median was 0.8 too, but that range was 0.5 to 1.6, and it predicted the changes between one laboratory's films no better than assuming none. In–Zn and In–Ga–Zn oxides read 0.45 to 0.75, and no oxide of Hf or Zr could be checked. Other temperatures are nearly unchecked, and the cold values can be much lower still, as Si₃N₄'s was at 100 K.", "at_300_k_w_per_m_k": 0.99, "along_x_y_and_z_at_300_k_w_per_m_k": [0.958, 1.1, 0.914], "by_temperature_w_per_m_k": {"100 K": 0.441, "150 K": 0.648, "200 K": 0.797, "250 K": 0.907, "300 K": 0.99, "400 K": 1.11, "500 K": 1.18, "600 K": 1.22}}, "dielectric_response": {"method": "Perturbation theory in r²SCAN+rVV10 by our DFT code, on a shifted 2×2×2 mesh, with the ions' part from the harmonic modes at Γ. One soft mode can dominate that part in a cell.", "known_error": "These weren't themselves checked against measurements. In 356 oxide cells both constants were a median 2% above those of a method in VASP, whose static constant erred by about 25% against measured oxides. That one was 1.6 to 1.8 times too high for five of nine films with much La or Zr, and only 0.4 to 0.6 of the four highest measured constants, those of Nb₂O₅, SrTa₂O₆, LaLuO₃ and a bismuth borate.", "electronic_dielectric_constant": 2.57, "static_dielectric_constant": 5.46, "mean_born_charges_e": {"Al": 2.7, "N": -2.01, "O": -1.7, "Si": 3.21}}, "run_times": ["r²SCAN+rVV10 relaxation, perturbation theory with a field and Allen–Feldman sums in our DFT code (100 atoms): 388 s on 16 vCPUs (AMD EPYC)."]}